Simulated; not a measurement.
{"formula": "Cd3ZnF8", "space_group": "Pm-3m", "property": "effective masses", "method": {"name": "r²SCAN without spin–orbit coupling or phonons, as the bare bands' conductivity masses, averaged over each edge's carriers at 300 K", "program": "The DFT code and BoltzTraP2 26.3.1", "known_error": "In our tests against HSE06 with spin–orbit coupling, r²SCAN's mean masses were 8% off for the electrons of 12 semiconductors and 13% off for the holes of nine, which were mostly too light."}, "notes": ["The distance to the next band is the least at one k-point, among the states within 0.1 eV of the edge.", "The remaining notes are on the crystal's structure and ground state.", "The gap of a halide in r²SCAN is typically 25 to 35% too narrow, by our tests."], "values": {"electron_mass_mₑ": 0.41, "electron_density_of_states_mass_mₑ": 0.4, "effective_density_of_conduction_states_at_300_K_per_cm3": 6.4e+18, "conduction_bottom_at": "Γ", "distance_to_the_next_conduction_band_eV": 4.74, "hole_mass_mₑ": 2.9, "hole_density_of_states_mass_mₑ": 7.9, "effective_density_of_valence_states_at_300_K_per_cm3": 5.6e+20, "valence_top_at": "X", "distance_to_the_next_valence_band_eV": 0.0}, "structure": {"cell": {"a": 5.292}, "sites": [["Cd", "3c", 0, 0.5, 0.5], ["Zn", "1a", 0, 0, 0], ["F", "8g", 0.2417, 0.2417, 0.2417]], "relaxed_in": "r²SCAN", "starting_structure": "a calculated one from the Alexandria database"}, "ground_state": {"method": "r²SCAN", "program": "dft", "energy_above_hull_meV_per_atom": 51, "magnetic_order": "none"}, "run_times": {"this_property": ["r²SCAN single point with band energies, 3 runs (12 atoms, 54 k-points): from 9 s (bands at 28 k-points) to 18 s (bands at 124 k-points) on 4 vCPUs (Intel Xeon), summing to 42 s.", "r²SCAN single point with band energies, 2 runs (12 atoms, 54 k-points, bands at 320 k-points): 11 to 12 s each on 16 vCPUs (Intel Xeon).", "BoltzTraP2, band interpolation and Boltzmann transport (12 atoms, 8 bands, 223 irreducible k-points): 8 s on 4 vCPUs (Intel Xeon).", "Together these used 9.5 vCPU-minutes."]}}